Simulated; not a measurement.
{"formula": "Mg2Pt3Cu2", "space_group": "Cmmm", "property": "relaxed structure and formation energy", "method": {"name": "r²SCAN", "program": "our DFT code", "known_error": "On alloys and other crystals with few anions or none in our tests, it missed measured formation enthalpies by 0.05 eV per atom and volumes by 1.5% on average. Its competing phases and elements may have used any of our builds. Put on one zero, their energies agreed within 0.13 meV per atom in nine of ten, but about one magnetic run in fifty ended in another state."}, "notes": ["A learned potential took the relaxation's first steps, and DFT finished it. No distortion of lower symmetry was looked for, except any that an order of spins or orbitals brings, so the crystal may be unstable against one.", "The values with spin–orbit coupling rest on a further run, with no atom moved. All the others leave it out. In our tests on six compounds, our DFT code and VASP differed by 0.01 eV per atom on average in the coupling's effect on the formation energy.", "The hull is built from a list of measured and predicted phases of these elements, in the same method. Most of those were relaxed by a learned potential and then loosely by DFT, which in a few left the potential's cell as it was.", "In our tests the cohesive energies of 22 transition metals missed by 0.4 eV per atom on average, and a compound carries its elements' errors in proportion.", "The states at the Fermi level are averaged over about 0.1 eV.", "A label such as Pt1 counts that element's sites, in the structure's order.", "The formation energy is relative to hcp Mg, fcc Pt and fcc Cu.", "Our list of phases has no other structure of this formula, so none was compared."], "structure": {"cell": {"a": 3.864, "b": 18.561, "c": 2.827}, "sites": [["Mg", "4i", 0, 0.0778, 0], ["Pt", "2c", 0.5, 0, 0.5], ["Pt", "4j", 0, 0.3456, 0.5], ["Cu", "4i", 0, 0.2159, 0]], "relaxed_in": "r²SCAN", "before_relaxation": {"source": "a calculated one from the Alexandria database", "space_group": "Cmmm", "cell": {"a": 3.896, "b": 18.836, "c": 2.851}, "sites": [["Mg", "4i", 0, 0.0778, 0], ["Pt", "2c", 0.5, 0, 0.5], ["Pt", "4j", 0, 0.3463, 0.5], ["Cu", "4i", 0, 0.2155, 0]]}}, "values": {"formation_energy_eV_per_atom": -0.498, "energy_above_hull_meV_per_atom": 105, "cohesive_energy_eV_per_atom": 4.53, "band_gap_eV": 0.0, "states_at_fermi_level_per_eV_per_atom": 0.31, "unenhanced_sommerfeld_coefficient_mJ_per_K2_per_mol_of_atoms": 0.73, "density_g_per_cm3": 12.46, "volume_Å3_per_atom": 14.48, "magnetic_order": "none", "formation_energy_with_spin_orbit_eV_per_atom": -0.474, "band_gap_with_spin_orbit_eV": 0.0, "states_at_fermi_level_with_spin_orbit_per_eV_per_atom": 0.31, "dimensions_of_bonding": 3, "is_polar": false, "nearest_neighbours_Å": {"Cu–Cu": 2.31, "Mg–Cu": 2.56, "Pt–Cu": 2.65, "Mg–Pt": 2.78}, "neighbours": {"Mg": "1 Cu at 2.56 Å, 8 Pt (4 at 2.78 and 4 at 2.80 Å) and 3 Mg (2 at 2.83 and 1 at 2.89 Å) [cuboctahedron]", "Pt1": "8 Mg at 2.80 Å and 4 Pt (2 at 2.83 and 2 at 2.87 Å) [cuboctahedron]", "Pt2": "6 Cu (4 at 2.65 and 2 at 2.79 Å), 4 Mg at 2.78 Å and 3 Pt (2 at 2.83 and 1 at 2.87 Å)", "Cu": "4 Cu (2 at 2.31 and 2 at 2.83 Å), 1 Mg at 2.56 Å and 6 Pt (4 at 2.65 and 2 at 2.79 Å)"}, "lowest_mixture_of_other_formulas": [{"formula": "Mg2Pt3Cu", "space_group": "Cmmm", "share_of_atoms": 0.429, "formation_energy_eV_per_atom": -0.694, "structure_is_by_analogy": true}, {"formula": "PtCu3", "space_group": "Pm-3m", "share_of_atoms": 0.286, "formation_energy_eV_per_atom": -0.158, "structure_is_from": "the Materials Project"}, {"formula": "MgPt", "space_group": "P4/mmm", "share_of_atoms": 0.286, "formation_energy_eV_per_atom": -0.912, "structure_is_by_analogy": true}], "energy_above_that_mixture_meV_per_atom": 105}, "notes_on_the_results": {"notes": ["No lower state came from starting with parallel spins."]}, "run_times": {"relaxation_and_ground_state": ["The learned potential PET-MAD, first guess at the structure, which DFT may not use (7 atoms): 13 s on 4 vCPUs (AMD EPYC).", "Our DFT code, r²SCAN single point, 5 runs (7 atoms): from 14 s (84 k-points, spin-polarised) to 33 s (832 k-points) on 4 vCPUs (Intel Xeon), summing to 1.8 min.", "Our DFT code, r²SCAN relaxation (7 atoms, 352 k-points, 4 steps): 33 s on 4 vCPUs (Intel Xeon).", "Our DFT code, r²SCAN relaxation (7 atoms, 832 k-points, 4 steps): 9 s on 16 vCPUs (Intel Xeon).", "Our DFT code, r²SCAN single point with band energies (7 atoms, 480 k-points, bands at 387 k-points): 9 s on 16 vCPUs (AMD EPYC).", "Our DFT code, r²SCAN single point with density of states (7 atoms, 270 k-points, 2,160-point k-mesh for the density of states): 6 s on 16 vCPUs (AMD EPYC).", "Our DFT code, r²SCAN+SOC single point with density of states (7 atoms, 270 k-points, 2,160-point k-mesh for the density of states): 23 s on 16 vCPUs (AMD EPYC).", "Together these used 23 vCPU-minutes."]}}